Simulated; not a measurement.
{"formula": "Mn3VBr8", "space_group": "R-3m", "property": "refractive index and optical absorption", "method": {"name": "r²SCAN+U+rVV10 by independent particles, moved to HSE06's gap, without excitons, local fields, phonons or spin–orbit coupling", "program": "dft", "known_error": "We have no test on magnets, and in our tests on 54 other crystals with direct gaps over 1.2 eV, it missed the refractive index measured below the gap by 3% on average."}, "notes": ["In a magnet one shift for all transitions is crude, and those within an ion's own shell, which colour many such crystals, are missing. Local fields would lower the index and the absorption most for light polarised perpendicular to its layers. In our tests on four layered semiconductors, that index less the one within the layers was 0.2 to 0.6 too high, so a large birefringence may be half the real one, and a small one many times too small or of the wrong sign.", "The onsets share the error of HSE06's gap. In our tests on 44 magnetic insulators of 3d metals, HSE06 missed the measured gap, mostly an edge of absorption, by 0.7 eV on average, and was usually too wide.", "The remaining notes are on the crystal's structure and ground state.", "In our tests on five chlorides and bromides, the gap in r²SCAN with a U was up to 1.5 eV too narrow.", "r²SCAN+U+rVV10 can choose the wrong magnetic order, or give one to a crystal that really has none."], "structure": {"cell": {"a": 7.67, "c": 18.798}, "sites": [["Mn", "9d", 0.5, 0, 0.5], ["V", "3b", 0, 0, 0.5], ["Br", "6c", 0, 0, 0.2475], ["Br", "18h", 0.1645, 0.8355, 0.5805]], "relaxed_in": "r²SCAN+U+rVV10 (U = 1.7 eV on Mn and 1 eV on V)", "starting_structure": "a guess, made by putting other elements into another crystal's structure, and relaxing or resizing it with learned potentials"}, "values": {"refractive_index_at_long_wavelengths": 1.95, "electronic_permittivity": 3.81, "refractive_index_at_589_nm": 2.0, "refractive_index_at_589_nm_by_polarisation": {"across c": 2.02, "along c": 1.96}, "birefringence_at_long_wavelengths": 0.052, "birefringence_at_589_nm": 0.06, "abbe_number": 29, "onset_of_direct_absorption_at_1_per_μm_eV": 3.85, "onset_above_band_gap_eV": 0.08, "onset_of_direct_absorption_at_10_per_μm_eV": 5.62, "direct_absorption_at_589_nm_per_μm": 0, "efficiency_of_an_ideal_solar_cell_0.5_μm_thick_by_direct_absorption_percent": 0.1}, "ground_state": {"method": "r²SCAN+U+rVV10", "program": "dft", "energy_above_hull_meV_per_atom": 0, "magnetic_order": "antiferromagnetic"}, "notes_on_the_results": {"notes": ["Every transition is moved up by 0.75 eV, which makes the least direct gap 3.85 eV, as in HSE06. The band gap in HSE06 is 3.78 eV, and without phonons nothing is absorbed between the two.", "The transition across r²SCAN+U+rVV10's least direct gap is weak: its Kane energy 2|p|²/m is 0.06 eV, as a mean over polarisations (0.09 across c and 0.01 along c). That is summed over the 2 transitions within about 0.03 eV of the lowest. The first transition at that point whose mean Kane energy is 1 eV or more lies 2.10 eV higher.", "Some polarisation reaches 1 per μm at 3.85 eV, and at 4.59 eV all of them do, a spread of 0.74 eV. By axis, it is first reached at 3.85 eV across c and 4.59 eV along c. In between, the strongest absorption falls back to 1.4 per μm, at 3.96 eV.", "Up to 11 eV, the mean ε₂, smoothed by 0.1 eV, has peaks of 6.0 at 7.5 eV and 5.4 at 9.7 eV."]}, "run_times": {"this_property": ["HSE06 single point with band energies (24 atoms, 16 k-points, bands at 2 k-points, spin-polarised): 3.1 min on 16 vCPUs (Intel Xeon).", "r²SCAN+U+rVV10 single point with independent-particle optics (24 atoms, 64 k-points, 269 bands, k·p interpolation between the k-points, spin-polarised): 1.9 min on 16 vCPUs (Intel Xeon).", "r²SCAN+U+rVV10 single point with independent-particle optics (24 atoms, 64 k-points, 1 k-point for the optics, 90 empty bands, spin-polarised): 52 s on 16 vCPUs (Intel Xeon).", "Together these used 93 vCPU-minutes."]}}